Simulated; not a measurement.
{"formula": "LiCdZnF6", "space_group": "P4_2nm", "property": "band gap", "method": {"name": "HSE06, without phonons or spin–orbit coupling", "program": "dft", "known_error": "In our tests HSE06 and r²SCAN disagreed on which magnets are half-metals, as on Co₂MnSi and Co₂FeSi, and we have no test of one spin's gap against measurement."}, "notes": ["HSE06 exaggerates a metal's splitting of the spins, and can make a half-metal of one that really has no such gap, or no moments.", "The calculation keeps the crystal's symmetry, so it could miss a gap that needs orbitals or charges to order, or atoms to pair.", "The remaining notes are on the crystal's structure and ground state.", "Without a U, r²SCAN can turn an insulating oxide or halide with moments into a metal.", "r²SCAN can give a metal moments that are too large, or that the real one lacks, and can choose the wrong order."], "caution": "The crystal's structure or ground state is in some doubt; see the notes after the results.", "values": {"band_gap_eV": 0.0, "gap_of_one_spin_eV": 7.18, "sizes_of_the_largest_moments_within_atomic_spheres_μB": {"Zn": 0.21, "F": 0.18}}, "structure": {"cell": {"a": 4.742, "c": 9.623}, "sites": [["Li", "2a", 0, 0, 0], ["Cd", "2a", 0, 0, 0.3358], ["Zn", "2a", 0, 0, 0.6655], ["F", "4c", 0.1829, 0.1829, 0.8285], ["F", "4c", 0.2021, 0.2021, 0.5158], ["F", "4c", 0.2129, 0.2129, 0.1628]], "relaxed_in": "r²SCAN", "starting_structure": "a calculated one from the Alexandria database"}, "ground_state": {"method": "r²SCAN", "program": "dft", "energy_above_hull_meV_per_atom": 46, "band_gap_eV": 0.0, "magnetic_order": "ferromagnetic", "kind_of_order_is_decided_in_this_method": false}, "notes_on_the_results": {"notes": ["The valence and conduction bands overlap, by at least 0.34 eV.", "It is a half-metal in HSE06: the majority spin has a gap of 7.18 eV, with the Fermi level about 0.7 eV above the gap's lower edge.", "In r²SCAN it is a half-metal too.", "The remaining notes are on the crystal's structure and ground state.", "The magnetic order is undecided, since the lowest states are too close to rank with confidence."]}, "run_times": {"this_property": ["HSE06 single point with band energies (18 atoms, 64 k-points, bands at 7 k-points, spin-polarised): 2.3 min on 16 vCPUs (Intel Xeon)."]}}